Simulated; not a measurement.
{"film": "amorphous In–Ga–Zn oxide (In:Ga:Zn = 10:1:1)", "defect": "two added H, from a split H₂", "method": "Plane-wave PAW DFT in VASP 6.6.1, with the potentials In_d, Ga_d_GW, Zn, O and H, at 450 eV, in a periodic amorphous cell of about 72 metal atoms, made self-consistent at the one k-point (¼, ¼, ¼). Each run begins with a rough one in PBEsol, which in a charged cell gives a BRMIX warning, as it starts from neutral atoms. Every run is a single point at a structure that r²SCAN relaxed in our DFT code, in a cell that a learned potential had quenched. A defect's structure is a minimum from a search about one site. It needn't be the lowest there, nor its charge the stable one. The cell has one defect for about 100 O, and a uniform background cancels any charge. Its O are matched to the perfect film's by the least movement, which also names any vacant site, and a distance from the defect is from the nearest of that site and its H. r²SCAN and LAK are meta-GGAs, and HSE06 is a screened hybrid. A shift is a core electron's binding energy, as XPS sees it, less its element's mean in the perfect cell. An initial-state shift has no hole, and is that of the depth of r²SCAN's 1s level, for the metals too. A shift with the hole comes from the cost in total energy of taking an electron from one atom's O 1s, In 3d, Ga 2p or Zn 2p shell and out of the cell, while the valence electrons relax, without spin, and the atoms and the other core electrons are held. That cost less the 1s level's depth is set against its mean over eight O, or two atoms of that metal, drawn at random from the perfect cell, and the difference is added to the initial-state shift. A defect's cell is aligned with the perfect one on the levels of the half of the atoms that lie furthest from the defect. The atoms described are any hydroxyl's O, the nearest metal to any H on metal and, where electrons are trapped, the nearby metal or pair of metals whose spheres gain most s electrons in r²SCAN. Beside an H, those must also match the metals that hold the electrons in our DFT code. If that leaves no O or no metal, the most changed one is added, which is that within 4 Å whose 1s level the defect moves most, up or down. In, Ga and Zn count as bonded to O within 2.65, 2.35 and 2.5 Å, and to H within 2.45, 2.2 and 2.25, and H to O within 1.3.", "film's_making": "The film is modelled by 7 cubic, periodic and stoichiometric cells of 177 atoms, with no surface and no hydrogen of their own. A learned potential cooled each from a melt, at 30 K/ps from 1,900 to 700 K, at no pressure. Most compositions were cooled more slowly, but those like this one then tend to crystallise. 1 more of this film's cells was dropped for beginning to crystallise. r²SCAN relaxed the cells to zero pressure, though a cube keeps a shear stress of about 1 GPa, and aged them: it put a vacancy (neutral, and +2) or a proton at each O, or a hydride beside each metal atom, relaxed, undid that and relaxed again, and kept any form that was over 0.04 eV lower with no O–O or metal–metal bond. A wider search can still find lower ones. A sputtered or ALD film isn't made so, and its structure may differ.", "known_errors": "An initial-state shift can have the wrong sign beside a defect: in our first 450 or so defects, r²SCAN's hole added 0.4 to 1.0 eV at a hydroxyl, and took 0.3 to 1.0 eV from a metal with trapped electrons, 0.2 ± 0.1 from a hydride's metal and 0.1 ± 0.2 from an O beside a vacancy. Beside a charged defect that was alone, with no free carriers, the shifts would be roughly 0.2 eV higher for each positive charge and lower for each negative one, which can be 100% of them, and that isn't added. The few drawn atoms leave the zero of the shifts with a hole unsure by about 0.04 eV, or 8% of a shift of 0.5 eV. In five defects' cells, a cutoff of 600 eV or four k-points moved r²SCAN's shifts by at most 0.01 eV, or 2% of their mean size. Between gases, such shifts were within about 5% of those of PySCF with all electrons, though each metal had only two or three gases. No larger cell was tried, and no second code has repeated a film.", "lab_check": "Against hydroxyls' measured O 1s shifts in eight crystalline hydroxides and oxyhydroxides, r²SCAN's were 14% (0.16 eV) off on average, mostly too small, which passes our bar of 25%. LAK's and HSE06's were 12% off. In amorphous InGaZnO₄, ZnGa₂O₄ and ZnAl₂O₄, seven separations of O 1s from a metal's line, less the same in that metal's own oxide, were 92% (0.23 eV) off in r²SCAN, which misses that bar, though the sources themselves scatter by 0.1 to 0.3 eV. The shifts of metal–metal bonds in GaSe and InSe had the right sign and were 33% too small, but are too few for a test. No shift at a vacancy or a hydride was checked.", "series": "XPS shifts: split H₂ molecules in amorphous In–Ga–Zn oxide (In:Ga:Zn = 10:1:1)", "cell": {"name": "cell 5, site 114", "atoms_with_no_defect": "In60 Ga6 Zn6 O105", "side_Å": 13.35, "film's_density_g/cm³": 6.57}, "charge": "0", "hydrogen_is": "one H on metal and a hydroxyl", "atoms_within_4_Å_of_the_defect_or_described_below,_by_their_numbers_in_this_cell,_xyz_in_Å": "H 177: 0.00 0.00 0.00; H 178: 1.48 1.58 -0.19; O 151: -0.50 -0.68 0.49; In 49: 2.75 1.02 -1.49; O 114: -0.36 0.37 -1.85; In 47: 1.04 2.72 1.41; In 54: -0.85 -1.68 -1.58; O 113: -0.14 3.64 -0.26; In 25: 0.71 -2.11 1.43; O 169: 2.99 1.59 1.99; In 57: -1.50 0.29 2.26; O 101: 3.07 -0.65 -0.25; O 155: -2.08 1.68 0.74; O 128: 1.94 2.40 -2.81; In 27: -1.56 2.05 -1.19; O 119: 1.00 -2.58 -0.85; O 117: 2.45 4.21 0.76; O 91: 0.25 1.27 2.68; Ga 60: 3.42 -0.14 1.44; O 173: 4.54 2.01 -0.83; In 7: 4.16 3.23 0.83; In 59: 0.87 4.29 -2.11; O 171: -0.62 -1.56 3.13; O 95: 2.36 -1.19 2.55; O 164: -3.39 0.23 -1.53; O 109: -3.01 -1.24 1.92; In 29: 0.12 1.24 -3.71; O 75: 2.94 -0.54 -2.98; O 118: -0.71 2.99 -2.96; O 175: -2.61 -2.65 -0.83", "atoms": [{"line": "O 1s of atom 151", "is": "a hydroxyl's O", "neighbours_(and_how_many_O_each_metal_has)": "In at 2.10 Å (6 O), In at 2.26 Å (6 O), In at 2.32 Å (5 O); H at 0.975 Å", "from_the_defect_Å": 0.98, "in_the_perfect_film": "In at 2.02 Å (6 O), In at 2.10 Å (5 O), In at 2.11 Å (6 O)", "moved_from_there_Å": 0.14, "initial-state_shift_in_r²SCAN_eV": 0.93, "of_which_the_change_from_the_perfect_film_eV": 1.91, "shift_with_the_hole_eV": {"r²SCAN": 1.73, "LAK": 1.86, "HSE06": 1.73}}, {"line": "In 3d of atom 49", "is": "the nearest metal to an H on metal", "neighbours": "O at 2.08, 2.10, 2.16 and 2.17 Å; H at 1.89 Å; nearest metal Ga at 3.22 Å", "from_the_defect_Å": 1.89, "in_the_perfect_film": "O at 2.07, 2.08, 2.09, 2.11 and 2.28 Å; nearest metal In at 3.20 Å", "moved_from_there_Å": 0.84, "initial-state_shift_in_r²SCAN_eV": 0.32, "of_which_the_change_from_the_perfect_film_eV": -0.01, "shift_with_the_hole_eV": {"r²SCAN": 0.13, "LAK": 0.12, "HSE06": 0.14}}], "other_atoms_within_4_Å": {"columns": "the atom (and its neighbours), its distance from the defect in Å, its initial-state shift in r²SCAN, and the change in that from the perfect film, in eV", "rows": ["O 114 (In3) 1.92 -0.13 0.44", "In 47 (5 O and 1 H, was 5 O) 2.02 -0.01 0.02", "In 54 (5 O) 2.46 0.78 0.56", "O 113 (In4) 2.63 0.13 -0.17", "In 25 (6 O) 2.65 0.38 0.47", "O 169 (In3Ga, was In2Ga) 2.65 -0.07 -0.09", "In 57 (6 O) 2.73 -0.07 0.39", "O 101 (In2Ga) 2.74 0.17 -0.12", "O 155 (In3) 2.77 -0.30 0.17", "O 128 (In4) 2.78 0.36 -0.07", "In 27 (6 O, was 5 O) 2.84 -0.14 0.26", "O 119 (In4) 2.90 0.40 0.08", "O 117 (In3) 2.96 -0.35 0.10", "O 91 (In3) 2.97 -0.26 0.04", "Ga 60 (4 O) 3.06 0.08 0.03", "O 173 (In4) 3.16 0.48 -0.16", "In 7 (5 O) 3.31 0.23 0.05", "In 59 (6 O) 3.37 0.10 0.05", "O 171 (In4) 3.55 0.02 0.21", "O 95 (In3Ga) 3.67 0.47 -0.01", "O 164 (In4, was In3) 3.73 -0.10 0.13", "O 109 (In4) 3.78 0.36 0.14", "In 29 (6 O) 3.79 -0.43 0.15", "O 75 (In3Ga) 3.79 0.29 -0.01", "O 118 (In4) 3.80 -0.11 0.14", "O 175 (In4) 3.81 0.17 0.23"]}, "initial-state_shifts_in_r²SCAN_of_the_cell's_104_O_other_than_a_hydroxyl's": {"mean_change_from_the_perfect_film_of_the_17_within_4_Å_eV": 0.06, "greatest_eV": {"here": 0.69, "at_the_same_sites_in_the_perfect_film": 0.67}, "number_over_+0.8_eV": {"here": 0, "at_the_same_sites_in_the_perfect_film": 0}}, "mean_seconds_for_one_hole_on_16_vCPUs,_with_the_last_two_starting_from_r²SCAN's_orbitals": {"the start in PBEsol": 263, "r²SCAN": 398, "LAK": 388, "HSE06": 2486}, "run_times": ["r²SCAN ground state, with core levels and field gradients, in VASP, 2 runs (177 to 179 atoms): 831 to 972 s each on 16 vCPUs (AMD EPYC, Intel Xeon).", "single points with a core hole in r²SCAN, then LAK, then HSE06, in VASP, 2 runs (179 atoms): 3,326 to 3,749 s each on 16 vCPUs (Intel Xeon).", "LAK ground state, with core levels and field gradients, in VASP (179 atoms): 703 s on 16 vCPUs (AMD EPYC).", "HSE06 ground state, with core levels and field gradients, in VASP (179 atoms): 3,288 s on 16 vCPUs (AMD EPYC)."]}